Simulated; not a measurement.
{"formula": "LiTlVI6", "space_group": "C2", "property": "magnetic ground state among collinear orders", "method": {"name": "r²SCAN+U+rVV10 (U = 1 eV on V)", "program": "dft", "known_error": "On oxides and halides with a U in our tests, it told rightly whether a magnet has a net moment or is an antiferromagnet in 158 of 184, missed measured ordered moments by 0.3 μB on average, and gave an order to 10 of 11 that really have none. Its competing phases and elements may have used any of our builds. Put on one zero, their energies agreed within 0.13 meV per atom in nine of ten, but about one magnetic run in fifty ended in another state."}, "notes": ["The moments are spins alone, and a site's is that within a sphere whose radius is about 0.4 of its atom's shortest bond.", "A label such as I3 counts that element's sites, in the structure's order.", "The values with spin–orbit coupling rest on a further run, with no atom moved and the spins started along c. All the others leave it out.", "With a U, an order of the d orbitals can distort a crystal far more than it really does."], "caution": "Some of these results are doubtful; see the notes after them.", "values": {"magnetic_order": "antiferromagnetic", "kind_of_order_is_decided_in_this_method": false, "net_moment_μB_per_formula_unit": 0.0, "site_moments_μB": {"V": [2.01, -2.01], "I3": [0.04, -0.04]}, "with_spin_orbit": {"sizes_of_spin_moments_μB": {"V": 2.04}}, "without_it_on_the_same_k_points": {"sizes_of_spin_moments_μB": {"V": 2.01}}, "list_of_orders": [{"order": "the ground state's order (spins opposed in all of the V–V pairs at 6.82 Å, none at 7.25 Å and all at 7.37 Å)", "energy_meV_per_magnetic_atom": -2.2}, {"order": "spins opposed in all of the V–V pairs at 6.82 Å, all at 7.25 Å and half at 7.37 Å", "energy_meV_per_magnetic_atom": -2.1}, {"order": "spins opposed in none of the V–V pairs at 6.82 Å, all at 7.25 Å and half at 7.37 Å", "energy_meV_per_magnetic_atom": -2.1}, {"order": "spins opposed in none of the V–V pairs at 6.82 Å, none at 7.25 Å and all at 7.37 Å", "energy_meV_per_magnetic_atom": -1.9}, {"order": "parallel spins", "energy_meV_per_magnetic_atom": 0}]}, "structure": {"cell": {"a": 7.247, "b": 12.824, "c": 6.818, "beta": 91.04}, "sites": [["Li", "2a", 0, 0, 0], ["Tl", "2b", 0, 0.3335, 0.5], ["V", "2a", 0, 0.6643, 0], ["I", "4c", 0.1364, 0.8274, 0.2322], ["I", "4c", 0.1753, 0.5179, 0.2374], ["I", "4c", 0.1909, 0.1556, 0.2312]], "relaxed_in": "r²SCAN+U+rVV10 (U = 1 eV on V)", "starting_structure": "a calculated one from the Alexandria database"}, "ground_state": {"method": "r²SCAN+U+rVV10", "program": "dft", "energy_above_hull_meV_per_atom": 95}, "notes_on_the_results": {"notes": ["By their coarse meshes of k-points, the list's energies can be several meV off.", "The crystal's relaxation began in space group P312 with 9 atoms in the primitive cell, and didn't keep that symmetry.", "The magnetic order is undecided, since the lowest states are too close to rank with confidence. One of them has a net moment of 1.9 μB per formula unit, and the values are for another. Spins are opposed in all of the V–V pairs at 6.82 Å and in none at 7.25 Å. With its spins parallel, the net moment is 1.94 μB per formula unit, which counts the spin outside the spheres too.", "This is the lowest state found from seven collinear starts. The list's distances and energies, per V, are from rougher runs with fewer k-points, on the structure relaxed from parallel spins. With the full k-points, and relaxed only where that promised a gain, this state lies 1.0 meV per V below parallel spins. Relaxing this order promised next to no gain, so its structure is the one to which the parallel start relaxed. The list leaves out further states, from −0.9 up.", "The electrons with a U may settle in several states, and this is the lowest that a search found in this cell. The orbitals with a U have less symmetry than the starting structure, and the atoms were free to follow. A run that starts from free atoms' orbitals, with high parallel spins, ends instead in another metallic state. That lies 19 meV per atom above the lowest state that a search of the orbitals finds, with both on a starting guess that a learned potential had relaxed and DFT hadn't.", "The crystal comes out as a metal with its U, which suits insulators: a U favours moments, and an order of charges or orbitals that would open a gap can be missed."]}}